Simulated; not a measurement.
{"formula": "K3Y3TiS8", "space_group": "R-3m", "property": "orbital make-up of the electronic states", "method": {"name": "r²SCAN+rVV10, with Löwdin's projections of the states", "program": "our DFT code", "known_error": "In our tests on 61 crystals, our DFT code and VASP agreed within 0.05 eV on a centre and 1 point on a share nine times in ten, but another choice of orbitals often changes a share by 10 to 60% of itself, and typically moves a centre by 0.1 eV, or by 0.3 for an early metal's d and 0.7 for a metal's p."}, "notes": ["Our DFT code projects the states on free atoms' orbitals, made orthogonal by Löwdin's method, and our own script averages over energy, so counts and shares are approximate.", "A shell's centre is the mean energy of the middle 80% of its filled states, over all its element's atoms, and its marks are the means around their 10% and 90% points. Its count includes its share of the bonds, so a formally empty shell has one too.", "Energies are from the valence-band top, and states are counted down to −17 eV. A shell may have gaps between its marks, so its centre is a mean and needn't be a level. Weight in a distant band can pull a mark far out, and the centre too.", "The shares of the highest filled and the lowest empty state are means over any states that are degenerate with them. Those within 0.3 eV can differ, since a flatter band nearby can outweigh that state.", "The rest of the states lies in shells that aren't named, such as most elements' outer s, or in no orbital, as between the atoms. Most metals' empty p shells aren't projected on, so their neighbours' counts and shares take in part of that weight.", "The d shell of Y is wide enough to take in part of the neighbours' states, so its weight in the filled states can be too high.", "The remaining notes are on the crystal's structure and ground state.", "The gap in r²SCAN+rVV10 is typically 20 to 30% too narrow, by our tests."], "structure": {"cell": {"a": 7.799, "c": 22.168}, "sites": [["K", "9d", 0.5, 0, 0.5], ["Y", "9e", 0.5, 0, 0], ["Ti", "3a", 0, 0, 0], ["S", "6c", 0, 0, 0.265], ["S", "18h", 0.1528, 0.8472, 0.0635]], "relaxed_in": "r²SCAN+rVV10", "starting_structure": "a calculated one from the Alexandria database"}, "values": {"filled_shells": {"K 3p": {"electrons_per_atom": 6.0, "centre_eV": -12.88, "lower_mark_eV": -13.1, "upper_mark_eV": -12.4}, "Y 4d": {"electrons_per_atom": 1.8, "centre_eV": null, "lower_mark_eV": null, "upper_mark_eV": -1.1}, "Ti 3d": {"electrons_per_atom": 2.5, "centre_eV": null, "lower_mark_eV": null, "upper_mark_eV": -1.6}, "S 3p": {"electrons_per_atom": 4.9, "centre_eV": -1.72, "lower_mark_eV": -2.9, "upper_mark_eV": -0.5}}, "shares_within_0.3_eV_of_the_valence_band_top_percent": {"S 3p": 95, "Y 4d": 2, "Ti 3d": 1, "the rest": 2}, "shares_within_0.3_eV_of_the_conduction_band_bottom_percent": {"Ti 3d": 78, "S 3p": 12, "Y 4d": 5, "the rest": 5}, "shares_of_the_highest_filled_state_percent": {"S 3p": 99, "the rest": 1}, "shares_of_the_lowest_empty_state_percent": {"Ti 3d": 71, "Y 4d": 14, "S 3p": 9, "the rest": 5}}, "ground_state": {"method": "r²SCAN+rVV10", "program": "our DFT code", "energy_above_hull_meV_per_atom": 39, "magnetic_order": "none"}, "notes_on_the_results": {"notes": ["Part of Y 4d lies far down, among the s bands, which pull its lower mark down to −11.4 eV, and can pull its centre too, which comes out at −3.14 eV, so neither is given as a value.", "Part of Ti 3d lies far down, among the s bands, which pull its lower mark down to −6.1 eV, and can pull its centre too, which comes out at −2.34 eV, so neither is given as a value.", "The highest energy at which K 3p holds most of the states is −12.71 eV, and the next band begins 0.35 eV above that."]}, "run_times": {"this_property": ["Our DFT code, r²SCAN+rVV10 single point with density of states (15 atoms, 4×4×4 k-mesh, 9×9×9 k-mesh for the density of states): 23 s on 16 vCPUs (Intel Xeon)."]}}